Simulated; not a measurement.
{"formula": "Cu2CdSnS4", "space_group": "I-42m", "property": "point defect", "of": {"defect": "Mg on Cu's site"}, "method": {"name": "HSE06 supercell at one k-point, with the atoms relaxed from where r²SCAN left them after a search in PBEsol, and corrected for its size, with r²SCAN's changes of energy in a larger supercell of 128 atoms", "program": "VASP 6.6.1, with our DFT code for the band gap and the permittivities, and pydefect 0.10.1 for the correction", "known_error": "Twenty donors' levels were 0.13 eV from measured ones on average, but the eight deeper than 0.1 eV were 0.3 off and the worst 1.2; those tests had no larger supercell and no relaxation in the hybrid."}, "notes": ["Charges from +1 to −1 were calculated, in a supercell of 48 atoms whose images lie 10.4 Å apart. There, at one mean-value k-point, away from Γ, VASP relaxed eight defect structures with PBEsol, and then, with r²SCAN, the best at each charge that the defect held. A relaxation stops, often at its first step in the second functional, once it is predicted to gain under 4 meV more in the first or 8 meV in the second, and that gain is counted. One that runs out of steps may have up to 50 meV left. The size correction (after Kumagai and Oba) uses a static permittivity of 11.6 to 11.7 by axis, from our DFT code's perturbation theory with r²SCAN. That functional gives this crystal a direct gap of only 0.29 eV, so the permittivity is a rough one, from a coarse k-mesh that avoids the points of high symmetry.", "Only the nearest neighbours are listed, so longer bonds may be left out.", "A shallow level's depth isn't the hybrid's own, since the model takes its mass and permittivity from the study in r²SCAN.", "The remaining notes are on the crystal's structure and ground state.", "r²SCAN puts Cu's and Ag's filled d levels too high, so such a compound's gap is typically 0.6 to 1.1 eV too narrow, and can close."], "caution": "Some of these results are doubtful; see the notes after them.", "values": {"host_band_gap_eV": 1.18, "stable_charges": [1, 0], "transition_levels": [{"charges": "+1/0", "above_valence_band_eV": 1.17, "below_conduction_band_eV": 0.01, "kind": "shallow donor"}]}, "structure": {"cell": {"a": 5.582, "c": 10.882}, "sites": [["Cu", "4d", 0, 0.5, 0.25], ["Cd", "2a", 0, 0, 0], ["Sn", "2b", 0, 0, 0.5], ["S", "8i", 0.2416, 0.2416, 0.3603]], "relaxed_in": "r²SCAN", "starting_structure": "a calculated one from the Materials Project"}, "ground_state": {"method": "r²SCAN", "program": "our DFT code", "energy_above_hull_meV_per_atom": 6, "magnetic_order": "none"}, "notes_on_the_results": {"notes": ["VASP then relaxed the perfect cell and two of the defect's structures in HSE06, on the same lattice. The perfect cell's atoms moved by up to 0.04 Å, which gained 0.15 eV, and the defect's structures were given the same moves beforehand. The valence-band top is the perfect cell's highest level, moved by r²SCAN's step from its k-point to the true top. The gap of 1.18 eV is HSE06's by our DFT code on r²SCAN's structure, plus the 0.11 eV by which relaxing widened it at the cell's k-point. These values leave out spin–orbit coupling, which narrows the ground state's gap by 0.03 eV.", "With r²SCAN, VASP also relaxed the states that are stable or nearly so in a larger supercell, of 128 atoms whose images lie 15.6 Å apart, and corrected them likewise. That changed their energies by +0.02 eV at +1. HSE06 wasn't run in that cell, and its energies at those charges are given the same changes.", "As the Fermi level rises through the gap, the defect's charge goes from +1 to 0. (+1/0) is shallow: no deeper state of its electron was found, and a hydrogen-like model with a calculated band mass of 0.12 free-electron masses binds it by roughly 0.012 eV. No negative state was found to be stable in the gap.", "Counting from the valence-band top, the study from r²SCAN's energies, in HSE06's gap of 1.07 eV on r²SCAN's structure, has (+1/0) shallow, about 0.012 eV from the conduction-band bottom by a hydrogen-like model.", "At a charge of +1, it has 4 S at 2.43 Å, where Cu had 4 S at 2.33 Å.", "The defect's own relaxation in HSE06 gained 0.02 eV at +1 and 0.06 eV at 0.", "At a charge of −1 the extra electrons spread widely from each of the search's usual starting structures that settled in PBEsol, whose conduction band lies too low. So four distorted starting structures were relaxed again at a k-point where that band lies 0.29 eV higher. None gave a settled structure with those electrons localised in the gap. A DX centre isn't ruled out."]}, "run_times": {"this_property": ["Our DFT code, HSE06 single point with band energies (8 atoms, 5×5×5 k-mesh, bands at 2 k-points): 56 s on 16 vCPUs (AMD EPYC).", "Our DFT code, r²SCAN single point with band energies (8 atoms, 147 k-points, bands at 4 k-points): 10 s on 4 vCPUs (AMD EPYC).", "Our DFT code, r²SCAN DFPT permittivity and Born charges with their ground state (8 atoms, 75 k-points): 9.0 min on 4 vCPUs (AMD EPYC).", "Our DFT code, r²SCAN DFPT Γ-point phonons with their ground state (8 atoms, 75 k-points): 8.0 min on 16 vCPUs (AMD EPYC).", "pydefect, finite-size charge corrections, 9 runs: 2 to 3 s each on 4 vCPUs (AMD EPYC), summing to 20 s.", "Its runs, timed or not, include those on the perfect crystal, and the semilocal search for the defect's structures."]}}